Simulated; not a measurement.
{"formula": "ScNb2Pd9", "space_group": "I4/mmm", "property": "electric field gradients and quadrupole couplings", "method": {"name": "r²SCAN", "program": "our DFT code", "known_error": "In our tests on 74 crystals, 83 quadrupole couplings of various elements lay typically 10% from the measured ones, and within 25% four times in five, though small ones can be far off."}, "notes": ["The gradients are for atoms at rest. Vzz is the tensor's principal value of largest size. A coupling is the size of eQVzz/h, for the isotope's tabulated quadrupole moment Q (Stone, IAEA, INDC(NDS)-0833, 2021). A site's number counts its element's sites in the structure's order."], "caution": "Some of these results are doubtful; see the notes after them.", "values": {"sites": {"Sc": {"Vzz_1e21_V_per_m2": -1.51, "asymmetry": 0.0, "isotope": "45Sc", "quadrupole_coupling_size_MHz": 8.01, "highest_NQR_line_MHz": 1.72}, "Nb": {"Vzz_1e21_V_per_m2": -4.33, "asymmetry": 0.0, "Vzz_axis": "along c", "isotope": "93Nb", "quadrupole_coupling_size_MHz": 33.5, "highest_NQR_line_MHz": 5.58}, "Pd1": {"Vzz_1e21_V_per_m2": -16.4, "asymmetry": 0.0, "isotope": "105Pd", "quadrupole_coupling_size_MHz": 261, "highest_NQR_line_MHz": 78.4}, "Pd2": {"Vzz_1e21_V_per_m2": 2.7, "asymmetry": 0.0, "isotope": "105Pd", "quadrupole_coupling_size_MHz": 43.1, "highest_NQR_line_MHz": 12.9}, "Pd3": {"Vzz_1e21_V_per_m2": -14.2, "asymmetry": 0.0, "isotope": "105Pd", "quadrupole_coupling_size_MHz": 227, "highest_NQR_line_MHz": 68.0}, "Pd4": {"Vzz_1e21_V_per_m2": 6.07, "asymmetry": 0.12, "isotope": "105Pd", "quadrupole_coupling_size_MHz": 96.9, "highest_NQR_line_MHz": 29.0}}}, "structure": {"cell": {"a": 3.933, "c": 24.014}, "sites": [["Sc", "2a", 0, 0, 0], ["Nb", "4e", 0, 0, 0.334], ["Pd", "2b", 0, 0, 0.5], ["Pd", "4d", 0, 0.5, 0.25], ["Pd", "4e", 0, 0, 0.168], ["Pd", "8g", 0, 0.5, 0.0871]], "relaxed_in": "r²SCAN", "starting_structure": "a calculated one, made by putting other elements into a structure from the Materials Project or the Crystallography Open Database and relaxing it with the learned potential PET-OMat"}, "ground_state": {"method": "r²SCAN", "program": "our DFT code", "energy_above_hull_meV_per_atom": 32, "magnetic_order": "none"}, "notes_on_the_results": {"notes": ["By Löwdin's projections, Nb's d orbitals hold 4.05 electrons, and dxy + dx²−y² − (dxz + dyz)/2 − dz² is −0.16, with z along the axis of Vzz. These counts move charge from anions to cations, so they compare only between sites with like neighbours, and to about 0.03 electron. A positive imbalance makes Vzz more positive, but uneven p orbitals, which aren't counted, often outweigh it.", "The gradient at Pd1, Pd2, Pd3 and Pd4 is what is left of large parts that cancel. In our repeats of gradients over 0.3 × 10²¹ V/m² that passed our other checks, our DFT code's and VASP's sizes differed by over a quarter at 3 of 36 sites of Pd and 12 of 55 of Pt.", "At Sc, Pd1, Pd2, Pd3 and Pd4, a coarser mesh of k-points may change the gradient by up to a quarter, or by 0.04 × 10²¹ V/m² where it is small."]}, "run_times": {"this_property": ["Our DFT code, r²SCAN single point with electric field gradients (12 atoms, 1,024 k-points): 11 s on 16 vCPUs (AMD EPYC).", "Our DFT code, r²SCAN single point with electric field gradients (12 atoms, 484 k-points): 35 s on 4 vCPUs (Intel Xeon).", "Our DFT code, r²SCAN single point (12 atoms, 484 k-points): 41 s on 4 vCPUs (AMD EPYC).", "Together these used 8.0 vCPU-minutes."]}}